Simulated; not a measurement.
{"formula": "Ni6OF11", "space_group": "P1", "property": "effective masses", "method": {"name": "r²SCAN+U without spin–orbit coupling or phonons, as the bare bands' conductivity masses, averaged over each edge's carriers at 300 K", "program": "The DFT code and BoltzTraP2 26.3.1"}, "notes": ["A carrier's mass is the harmonic mean over directions.", "The distance to the next band is the least at one k-point, among the states within 0.1 eV of the edge.", "The moments are held in their order, which a real crystal may have lost at 300 K. Another order, even of nearly the same energy, can halve or double a heavy mass.", "Values are capped at 50 mₑ. A heavier mass is only rough, and the interpolation's noise can make it far too light.", "The calculated cell is nearly 6 copies of a smaller one. That folds the bands, so the next band can be the same one, brought from another wavevector.", "These masses can depend strongly on the U, and with the same U two codes differed by a quarter in one of our tests. Real carriers in such a crystal may hop as small polarons, which are left out.", "The remaining notes are on the crystal's structure and ground state.", "In our tests on five chlorides and bromides, the gap in r²SCAN with a U was up to 1.5 eV too narrow. We have tested no fluoride, whose gap may be several eV too narrow.", "r²SCAN+U can choose the wrong magnetic order, or give one to a crystal that really has none."], "caution": "Some of these results are doubtful; see the notes after them.", "values": {"electron_mass_mₑ": "over 50", "electron_masses_by_direction_mₑ": {"along a": 19, "along c": "over 50", "normal to the ac plane": "over 50"}, "electron_density_of_states_mass_mₑ": 18, "effective_density_of_conduction_states_at_300_K_per_cm3": 1.9e+21, "distance_to_the_next_conduction_band_of_its_spin_eV": 2.75, "hole_mass_mₑ": 12, "hole_masses_by_direction_mₑ": {"along a": 4.5, "at 2° from c": 32, "normal to the ac plane": "over 50"}, "hole_density_of_states_mass_mₑ": 8.5, "effective_density_of_valence_states_at_300_K_per_cm3": 6.2e+20, "distance_to_the_next_valence_band_of_its_spin_eV": 0.1}, "structure": {"cell": {"a": 4.657, "b": 5.569, "c": 7.704, "alpha": 86.16, "beta": 89.64, "gamma": 89.5}, "sites": [["Ni", "1a", 0, 0, 0], ["Ni", "1a", 0.0008, 0.6644, 0.3301], ["Ni", "1a", 0.0113, 0.326, 0.6612], ["Ni", "1a", 0.4919, 0.1667, 0.3393], ["Ni", "1a", 0.4949, 0.8405, 0.6634], ["Ni", "1a", 0.5042, 0.4976, 0.996], ["O", "1a", 0.305, 0.1289, 0.5644], ["F", "1a", 0.1958, 0.2989, 0.8976], ["F", "1a", 0.1996, 0.6302, 0.5628], ["F", "1a", 0.1984, 0.9633, 0.2309], ["F", "1a", 0.3047, 0.4647, 0.2286], ["F", "1a", 0.3044, 0.7972, 0.8977], ["F", "1a", 0.6942, 0.1989, 0.1045], ["F", "1a", 0.699, 0.5343, 0.7607], ["F", "1a", 0.7023, 0.8676, 0.4323], ["F", "1a", 0.8025, 0.0351, 0.7684], ["F", "1a", 0.805, 0.6996, 0.0975], ["F", "1a", 0.8046, 0.3672, 0.4321]], "relaxed_in": "r²SCAN+U (U = 2.4 eV on Ni)", "starting_structure": "a calculated one from the Materials Project"}, "ground_state": {"method": "r²SCAN+U", "program": "dft", "energy_above_hull_meV_per_atom": 34, "magnetic_order": "antiferromagnetic"}, "notes_on_the_results": {"notes": ["Electrons: 19.1 mₑ along a, 1500 along c and over 21000 normal to the ac plane, with a harmonic mean of 57. Their density-of-states mass, with all bands and valleys, is 17.6 mₑ. At the edge's own wavevector, the next band of its spin lies 2.93 eV higher. Among the states within 0.1 eV of the edge, that vertical distance falls to about 2.75 eV.", "Holes: 4.54 mₑ along a, 32.2 at 2° from c and 160 normal to the ac plane, with a harmonic mean of 11.7. Their density-of-states mass, with all bands and valleys, is 8.50 mₑ. At the edge's own wavevector, the next band of its spin lies 0.22 eV lower. Among the states within 0.1 eV of the edge, that vertical distance falls to about 0.10 eV.", "The gap of these bands, 1.52 eV, is well under HSE06's, 2.98, but HSE06 can overstate the gaps of such compounds, so either may be the nearer."], "on_the_method": {"known_error": "We have no test on magnets or on bands as narrow as its electrons' and holes', whose masses depend strongly on the functional and the U, and whose real carriers often hop as small polarons."}}, "run_times": {"this_property": ["r²SCAN+U single point with band energies, 6 runs (36 atoms, 96 k-points, spin-polarised): from 3.1 min (bands at 73 k-points) to 5.4 min (bands at 160 k-points) on 16 vCPUs (AMD EPYC), summing to 26 min.", "BoltzTraP2, band interpolation and Boltzmann transport (36 atoms, 14 bands, 205 irreducible k-points): 5 s on 4 vCPUs (AMD EPYC).", "Together these used 6.9 vCPU-hours."]}}